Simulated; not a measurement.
{"formula": "SrHfTeO6", "space_group": "P-31c", "property": "band gap", "method": {"name": "HSE06, without phonons or spin–orbit coupling, but for the values that name the coupling", "program": "dft"}, "notes": ["The change that spin–orbit coupling makes to the gap is from HSE06 made self-consistent with it."], "structure": {"cell": {"a": 5.388, "c": 10.554}, "sites": [["Sr", "2b", 0, 0, 0], ["Hf", "2c", "1/3", "2/3", 0.25], ["Te", "2d", "2/3", "1/3", 0.25], ["O", "12i", 0.0217, 0.3886, 0.6468]], "relaxed_in": "r²SCAN", "starting_structure": "a calculated one from the Alexandria database"}, "values": {"band_gap_eV": 4.84, "gap_type": "indirect", "valence_top_at": "M", "conduction_bottom_at": "Γ", "least_direct_gap_eV": 4.98, "least_direct_gap_at": "Γ", "band_gap_with_spin_orbit_eV": 4.84, "least_direct_gap_with_spin_orbit_eV": 4.95}, "ground_state": {"method": "r²SCAN", "program": "dft", "energy_above_hull_meV_per_atom": 12, "band_gap_eV": 3.7, "band_gap_with_spin_orbit_eV": 3.7, "magnetic_order": "none"}, "notes_on_the_results": {"on_the_method": {"known_error": "In our tests on crystals other than halides to which it gave 4 to 6 eV, HSE06 missed 14 measured band gaps by 0.4 eV on average, nearly always too narrow, and 28 edges of absorption by as much, either way."}}, "run_times": {"this_property": ["HSE06 single point (18 atoms, 32 k-points): 22 s on 16 vCPUs (AMD EPYC).", "HSE06 single point with band energies (18 atoms, 18 k-points, bands at 1 k-point): 20 s on 16 vCPUs (AMD EPYC).", "HSE06+SOC single point with band energies (18 atoms, 18 k-points, bands at 1 k-point): 73 s on 32 vCPUs (AMD EPYC).", "Together these used 50 vCPU-minutes."]}}